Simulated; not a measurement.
{"formula": "YScV2O8", "space_group": "I-4m2", "property": "Pockels effect", "method": {"name": "r²SCAN perturbation theory for χ⁽²⁾, the Raman tensors, the Born charges and the vibrations at Γ, in a clamped cell at 0 K and at low optical frequency", "program": "The DFT code, with our own scripts for combining those by Veithen, Gonze and Ghosez's formula", "known_error": "In our tests on ten bulk crystals with gaps over 1.5 eV in r²SCAN, a main entry was typically 16% from the measured one and 0.6 to 1.3 times it, but three or four times off against films of AlN and GaN, and other entries were rougher."}, "notes": ["r is in Voigt's notation, with x, y and z along a, b and c. Symmetry gives the entries that aren't listed, and all change sign in the inverted crystal.", "Each largest value is over all polarisations of the light and directions of the field. The field's sense, which isn't given, is the one that makes r positive, and its parts' signs follow that.", "A field E changes the refractive index n by −n³rE/2.", "The remaining notes are on the crystal's structure and ground state.", "In our tests on thirteen oxides of pentavalent V, the gap in r²SCAN was from 13% narrower than the measured one to 30% wider, and more often wider."], "structure": {"cell": {"a": 6.968, "c": 6.186}, "sites": [["Y", "2a", 0, 0, 0], ["Sc", "2c", 0, 0.5, 0.25], ["V", "2b", 0, 0, 0.5], ["V", "2d", 0, 0.5, 0.75], ["O", "8i", 0.1923, 0, 0.6717], ["O", "8i", 0.3169, 0, 0.0685]], "relaxed_in": "r²SCAN", "starting_structure": "a calculated one, made by putting other elements into a structure from the Materials Project or the Crystallography Open Database and relaxing it with the learned potential PET-OMat"}, "values": {"largest_r_pm_per_V": 4.2, "largest_n3r_pm_per_V": 33.9, "largest_n3r_over_the_permittivity_along_the_field_pm_per_V": 1.63, "of_the_largest_r": {"light_polarised": "along a", "field": "along c", "electrons_part_pm_per_V": 0.47, "ions_part_pm_per_V": 3.73, "clamped_permittivity_along_the_field": 24.5, "vibrations_that_give_most": [{"frequency_cm-1": 163, "part_pm_per_V": 3.94, "kinetic_energy": "75% on Sc and 18% on Y"}, {"frequency_cm-1": 795, "part_pm_per_V": 1.05, "kinetic_energy": "61% on O and 39% on V"}, {"frequency_cm-1": 855, "part_pm_per_V": -0.69, "kinetic_energy": "68% on O and 31% on V"}]}, "of_the_largest_n3r_over_the_permittivity": {"light_polarised": "at θ = 55° from z and φ = 0° from x", "field": "at θ = 64° from z and φ = 0° from x", "refractive_index": 2.066, "r_pm_per_V": 2.67, "electrons_part_pm_per_V": 0.47, "ions_part_pm_per_V": 2.2, "clamped_permittivity_along_the_field": 14.4, "vibrations_that_give_most": [{"frequency_cm-1": 163, "part_pm_per_V": 1.19, "kinetic_energy": "75% on Sc and 18% on Y"}, {"frequency_cm-1": 211, "part_pm_per_V": 0.78, "kinetic_energy": "53% on Sc, 27% on O and 18% on V"}]}, "r_pm_per_V": {"r13": 4.2, "r51": 1.67}, "electrons_parts_pm_per_V": {"r13": 0.47, "r51": 0.39}, "ions_parts_pm_per_V": {"r13": 3.73, "r51": 1.28}, "refractive_indices_for_light_polarised": {"across c": 2.007, "along c": 2.209}}, "ground_state": {"method": "r²SCAN", "program": "dft", "energy_above_hull_meV_per_atom": 17, "magnetic_order": "none"}, "notes_on_the_results": {"notes": ["The electrons' response keeps r²SCAN's own gap, which is about 3.2 eV on its k-mesh, though a mesh can miss the band edges. The cell is clamped, as above its acoustic resonances, so the part that a piezoelectric strain adds is left out.", "The product n³r is largest for about the same light and field as r."]}, "run_times": {"this_property": ["r²SCAN DFPT Raman tensors and χ⁽²⁾ with their ground state (12 atoms, 3×3×3 k-mesh, 4×4×4 k-mesh for the density and further k-points of its own for the field's response): 22 s on 16 vCPUs (Intel Xeon).", "r²SCAN DFPT Γ-point phonons, permittivity and Born charges with their ground state (12 atoms, 4×4×4 k-mesh, further k-points of its own for the field's response): 19 s on 16 vCPUs (AMD EPYC).", "Together these used 11 vCPU-minutes."]}}